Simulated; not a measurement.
{"formula": "PtS", "space_group": "P4_2/m", "property": "point defect", "of": {"defect": "O on S's site"}, "method": {"name": "HSE06 supercell at one k-point, with the atoms held where r²SCAN left them after a search in PBEsol, and corrected for its size", "program": "VASP 6.6.1, with our DFT code for the band gap and the permittivities, and pydefect 0.10.1 for the correction", "known_error": "This sort of defect wasn't checked systematically, but donors' levels deeper than 0.1 eV were 0.3 eV from measured ones on average, and anion vacancies' 0.5 eV."}, "notes": ["Charges from +2 to −2 were calculated, in a supercell of 64 atoms whose images lie 11.3 Å apart. There, at one mean-value k-point, away from Γ, VASP relaxed 14 defect structures with PBEsol, and then, with r²SCAN, the best at each charge that the defect held. A relaxation stops, often at its first step in the second functional, once it is predicted to gain under 4 meV more in the first or 8 meV in the second, and that gain is counted. One that runs out of steps may have up to 50 meV left. The size correction (after Kumagai and Oba) uses a static permittivity of 15.3 to 15.9 by axis, from our DFT code's perturbation theory with r²SCAN. That functional gives this crystal a direct gap of only 0.54 eV, so the permittivity is a rough one, from a coarse k-mesh that avoids the points of high symmetry.", "An electron that might trap itself beside it wasn't sought. Only the nearest neighbours are listed, so longer bonds may be left out.", "The remaining notes are on the crystal's structure and ground state.", "A real form can lie above another if it is made at high pressure or temperature. DFT can also misrank two forms, as r²SCAN puts rutile above anatase, and hcp Co above bcc."], "caution": "The crystal's structure or ground state is in some doubt; see the notes after the results.", "structure": {"cell": {"a": 6.45, "c": 6.616}, "sites": [["Pt", "2c", 0, 0.5, 0], ["Pt", "2e", 0, 0, 0.25], ["Pt", "4j", 0.4709, 0.2556, 0], ["S", "8k", 0.1937, 0.3072, 0.2269]], "relaxed_in": "r²SCAN", "starting_structure": "a calculated one from the Materials Project"}, "values": {"host_band_gap_eV": 1.25, "stable_charges": [0], "transition_levels": []}, "ground_state": {"method": "r²SCAN", "program": "our DFT code", "energy_above_hull_meV_per_atom": 36, "magnetic_order": "none"}, "notes_on_the_results": {"notes": ["VASP then ran HSE06 on one of the defect's structures and on the perfect cell, with the atoms held. Those are the states that were stable in r²SCAN or might become so, and the hybrid hasn't tested any other charge. The valence-band top is the perfect cell's highest level, moved by r²SCAN's step from its k-point to the true top, and the gap of 1.3 eV is HSE06's by our DFT code. These values leave out spin–orbit coupling, which narrows the ground state's gap by 0.07 eV.", "The defect is neutral at every Fermi level, with no level found in the gap. No positive state was found to be stable in the gap. No negative state was found to be stable in the gap.", "Counting from the valence-band top, the study from r²SCAN's energies, in the same gap, has no level in the gap.", "At a charge of 0, it has 4 Pt at 2.17 to 2.29 Å, where S had 4 Pt at 2.32 to 2.36 Å.", "The remaining notes are on the crystal's structure and ground state.", "The crystal lies 36 meV per atom above another structure of this formula, a measured one (COD 1011334) in space group P4_2/mmc.", "In r²SCAN, a gap as narrow as this crystal's is often half the real one, or less."]}, "run_times": {"this_property": ["Our DFT code, r²SCAN single point (16 atoms, 36 k-points): 6 s on 4 vCPUs (AMD EPYC).", "Our DFT code, HSE06 single point with band energies (16 atoms, 54 k-points, bands at 5 k-points): 1.7 min on 16 vCPUs (AMD EPYC).", "Our DFT code, r²SCAN single point with band energies (16 atoms, 5×5×5 k-mesh, bands at 4 k-points): 14 s on 4 vCPUs (AMD EPYC).", "Our DFT code, r²SCAN DFPT permittivity and Born charges with their ground state (16 atoms, 32 k-points): 2.5 min on 16 vCPUs (AMD EPYC).", "Our DFT code, r²SCAN DFPT Γ-point phonons with their ground state (16 atoms, 32 k-points): 10 min on 16 vCPUs (AMD EPYC).", "pydefect, finite-size charge corrections, 14 runs: 1 to 3 s each on 4 vCPUs, summing to 20 s.", "Its runs, timed or not, include those on the perfect crystal, and the semilocal search for the defect's structures."]}}